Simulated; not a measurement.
{"formula": "V3C2P", "space_group": "P6_3/mmc", "property": "optical response and colour of a metal", "method": {"name": "r²SCAN", "program": "dft", "known_error": "In our tests on 21 metals, its reflectance near 633 nm missed the measured one by 4 percentage points in the median, but by 19 to 28 in copper, TiN and AuAl₂, and in an earlier test by 38 in VN."}, "notes": ["The spectrum is that of independent particles, without local fields or spin–orbit coupling. The free electrons' damping isn't calculated, but taken as 0.1 eV. The transitions between bands are smeared by 0.1 eV, and their lifetimes, which would smooth peaks and dips, are left out.", "A reflectance is a flat surface's at normal incidence, and the colour is that of its mirror reflection in daylight. They and ε are means over polarisations. The film is free-standing and has that mean ε, and the sunlight is AM1.5G. The sphere is far smaller than the wavelength, and a value for a range is a mean over photon energy. The dip is the lowest clear local minimum from 390 to 750 nm, and its place is only rough.", "The lowest plasmon is taken as the first energy at which ε₁ rises through zero with an ε₂ under 2, or under 5 if that zero is sharp. The strongest peak of energy loss can lie far higher. Over 8 eV ε₁ often grazes zero, so the plasmon can be many eV wide, and another zero could have counted. Its energy hasn't been tested against measurement."], "structure": {"cell": {"a": 3.022, "c": 15.647}, "sites": [["V", "2a", 0, 0, 0], ["V", "4f", "1/3", "2/3", 0.1429], ["C", "4f", "1/3", "2/3", 0.5763], ["P", "2b", 0, 0, 0.25]], "relaxed_in": "r²SCAN", "starting_structure": "a calculated one from the Open Quantum Materials Database"}, "values": {"unscreened_plasma_energy_of_free_electrons_eV": 4.43, "least_unscreened_plasma_energy_over_polarisations_eV": 4.33, "polarisation_of_plasmon_and_onset": "none, as they are those of the mean ε", "lowest_plasmon_eV": 23.69, "interband_onset_eV": null, "reflectance_percent": {"450 nm": 47, "550 nm": 50, "633 nm": 60, "650 nm": 61}, "permittivity_at_633_nm": {"ε1": -5.6, "ε2": 22}, "dip_in_reflectance": {"wavelength_nm": 500, "reflectance_percent": 44}, "interband_ε2": {"0.5 eV": 75, "0.75 eV": 43, "1 eV": 24, "1.25 eV": 26, "1.5 eV": 25, "2 eV": 20, "3 eV": 16, "5 eV": 14}, "plasmonic_quality_−ε1/ε2_at_633_nm": 0.26, "colour_CIELAB": {"L*": 77, "a*": 7, "b*": 5, "C*": 8}, "sunlight_absorbed_by_an_opaque_piece_percent": 42, "daylight_through_a_10_nm_film_percent": 27, "width_of_hyperbolic_range_eV": 0.0, "absorption_of_a_small_sphere_in_water_um2_per_um3": {"400 to 700 nm": 14, "700 to 1350 nm": 5.1}, "mean_interband_ε2_from_800_to_2500_nm": 34}, "ground_state": {"method": "r²SCAN", "program": "dft", "energy_above_hull_meV_per_atom": 60, "magnetic_order": "none"}, "notes_on_the_results": {"notes": ["The free electrons' plasma energy is 4.43 eV (4.3 across c and 4.6 along c). The mean ε₁ first rises through zero at 1.35 eV, but with an ε₂ of 26 that is too damped to count as a plasmon. The lowest zero that is sharp, or has little loss, is the plasmon at 23.69 eV.", "Up to 8 eV, the mean ε₂ of the transitions between bands has a local peak of 15 at 4.7 eV. It is already over 1 at 0.3 eV, the lowest energy that is looked at, so no onset is given. A clear window, in which it stays under 1 just above the plasmon, is looked for only where the plasmon lies under 5 eV.", "Between 0.5 and 5 eV, a small sphere of it in water absorbs with its most prominent peak at 2.40 eV, where its cross-section for each volume is 17 μm² per μm³ and ε is 1.4 + 11i for the polarisation that absorbs most. By 5 eV that cross-section has risen further, to 38. The sphere's plasmon needs ε₁ near −3.5 and a small ε₂.", "From 2.33 eV to 3.41 eV, ε₁ is negative for one polarisation and positive for another, and that is the widest of several such stretches. But to count as hyperbolic it has to be larger in size than ε₂ in both, and no such range is 0.05 eV wide. Within that stretch it comes nearest at 2.76 eV, where ε is 6.6 + 14i across c and −4.7 + 16i along c."]}, "run_times": {"this_property": ["r²SCAN single point with independent-particle optics (12 atoms, 588 k-points, 128 bands, k·p interpolation between the k-points): 2.0 min on 4 vCPUs (Intel Xeon)."]}}